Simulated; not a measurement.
{"formula": "Sc5Se6", "space_group": "C2/m", "property": "electric field gradients and quadrupole couplings", "method": {"name": "r²SCAN", "program": "dft", "known_error": "In our tests on 74 crystals, 83 quadrupole couplings of various elements lay typically 10% from the measured ones, and within 25% four times in five, though small ones can be far off."}, "notes": ["The gradients are for atoms at rest. Vzz is the tensor's principal value of largest size. A coupling is the size of eQVzz/h, for the isotope's tabulated quadrupole moment Q (Stone, IAEA, INDC(NDS)-0833, 2021). A site's number counts its element's sites in the structure's order."], "caution": "Some of these results are doubtful; see the notes after them.", "structure": {"cell": {"a": 6.651, "b": 11.497, "c": 6.654, "beta": 109.53}, "sites": [["Sc", "2a", 0, 0, 0], ["Sc", "4g", 0, 0.3354, 0], ["Sc", "4h", 0, 0.1648, 0.5], ["Se", "4i", 0.2521, 0, 0.7463], ["Se", "8j", 0.2486, 0.3341, 0.7491]], "relaxed_in": "r²SCAN", "starting_structure": "a calculated one from the Alexandria database"}, "values": {"sites": {"Sc1": {"Vzz_1e21_V_per_m2": -1.28, "asymmetry": 0.51, "Vzz_axis": "towards a neighbouring Se", "isotope": "45Sc", "quadrupole_coupling_size_MHz": 6.82, "highest_NQR_line_MHz": 1.42}, "Sc2": {"Vzz_1e21_V_per_m2": 0.93, "asymmetry": 0.09, "Vzz_axis": "towards a neighbouring Se", "isotope": "45Sc", "quadrupole_coupling_size_MHz": 4.93, "highest_NQR_line_MHz": 1.05}, "Sc3": {"Vzz_1e21_V_per_m2": 0.41, "asymmetry": 0.5, "Vzz_axis": "along c", "isotope": "45Sc", "quadrupole_coupling_size_MHz": 2.16, "highest_NQR_line_MHz": 0.451}, "Se1": {"Vzz_1e21_V_per_m2": -2.08, "asymmetry": 0.15}, "Se2": {"Vzz_1e21_V_per_m2": -3.26, "asymmetry": 0.03}}}, "ground_state": {"method": "r²SCAN", "program": "dft", "energy_above_hull_meV_per_atom": 0, "magnetic_order": "none"}, "notes_on_the_results": {"notes": ["At Sc3, a coarser mesh of k-points changes the gradient by 6%.", "At Se1 and Se2, a coarser mesh of k-points may change the gradient by up to a quarter, or by 0.04 × 10²¹ V/m² where it is small."]}, "run_times": {"this_property": ["r²SCAN single point with electric field gradients, 2 runs (11 atoms): 11 s (448 k-points) and 14 s (768 k-points) on 16 vCPUs (AMD EPYC)."]}}